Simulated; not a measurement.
{"formula": "BaMgBiSb", "space_group": "I4/mmm", "property": "Bader charges", "method": {"name": "r²SCAN+rVV10, with Bader's analysis of the density", "program": "our DFT code", "known_error": "In our tests on over 100 crystals, our DFT code's and VASP's mean charges of an element differed by 0.01 e in the median, and by about 0.3 e at most, in perchlorates, where our DFT code's match a calculation with all the electrons."}, "notes": ["A Bader charge is not an oxidation state: in a salt it's usually smaller, and in an alloy it also counts how the atoms share the space.", "Our own script averages the atoms' charges, and gives any maximum of the density on a bond between two like atoms of a non-metal or metalloid to those atoms.", "Electrons between the atoms, as in an electride, count as an atom's unless the density has a maximum there.", "The values leave out spin–orbit coupling."], "caution": "The crystal's structure or ground state is in some doubt; see the notes after the results.", "structure": {"cell": {"a": 4.59, "c": 25.017}, "sites": [["Ba", "4e", 0, 0, 0.1095], ["Mg", "4d", 0, 0.5, 0.25], ["Bi", "4e", 0, 0, 0.3234], ["Sb", "4c", 0, 0.5, 0]], "relaxed_in": "r²SCAN+rVV10", "starting_structure": "a calculated one from the Open Quantum Materials Database"}, "values": {"mean_charges_e": {"Ba": 1.28, "Mg": 1.51, "Bi": -2.17, "Sb": -0.62}, "mean_basin_volumes_Å3": {"Ba": 29.2, "Mg": 7.8, "Bi": 55.4, "Sb": 39.4}}, "ground_state": {"method": "r²SCAN+rVV10", "program": "our DFT code", "energy_above_hull_meV_per_atom": 85, "magnetic_order": "none"}, "notes_on_the_results": {"notes": ["The remaining notes are on the crystal's structure and ground state.", "The crystal lies 85 meV per atom above another structure of this formula, one from OQMD in space group I4/mmm too but with its atoms arranged differently.", "Spin–orbit coupling takes the ground state's density of states at the Fermi level from 0.18 to 0.10 per eV per atom."]}, "run_times": {"this_property": ["Our DFT code, r²SCAN+rVV10 single point with Bader charges (8 atoms, 324 k-points): 48 s on 4 vCPUs (Intel Xeon)."]}}